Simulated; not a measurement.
{"formula": "Fe6Ni5Zn", "space_group": "Cmmm", "property": "relaxed structure and formation energy", "method": {"name": "r²SCAN", "program": "dft", "known_error": "On magnetic metals in our tests, it missed measured formation enthalpies by 0.08 eV per atom and volumes by 2% on average. Its competing phases and elements may have used any of our builds. Put on one zero, their energies agreed within 0.13 meV per atom in nine of ten, but about one magnetic run in fifty ended in another state."}, "notes": ["A learned potential took the relaxation's first steps, and DFT finished it. No distortion of lower symmetry was looked for, except any that an order of spins or orbitals brings, so the crystal may be unstable against one.", "The hull is built from a list of measured and predicted phases of these elements, in the same method. Most of those were relaxed by a learned potential and then loosely by DFT, which in a few left the potential's cell as it was.", "In our tests the cohesive energies of 22 transition metals missed by 0.4 eV per atom on average, and a compound carries its elements' errors in proportion.", "The states at the Fermi level are averaged over about 0.1 eV.", "A label such as Fe1 counts that element's sites, in the structure's order.", "The formation energy is relative to ferromagnetic bcc Fe, ferromagnetic fcc Ni and hcp Zn.", "Our list of phases has no other structure of this formula, so none was compared.", "r²SCAN puts the magnetic metals Cr, Fe and Co too low in energy beside many of their compounds, so one that has been made can seem unstable, most of all where that element is among its competing phases. In our tests, the formation energies of CoSb, Co₂P, Zr₂Co, HfCo₂, FeGe, FeSi and Cr₃Si lay about 0.1 to 0.2 eV per atom above measured ones, but those of Pt's alloys with Cr or Fe (CrPt₃, FePt, FePt₃ and Fe₃Pt) lay about as far below.", "r²SCAN can give a metal moments that are too large, or that the real one lacks, and can choose the wrong order."], "values": {"formation_energy_eV_per_atom": -0.082, "energy_above_hull_meV_per_atom": 35, "cohesive_energy_eV_per_atom": 4.48, "band_gap_eV": 0.0, "states_at_fermi_level_per_eV_per_atom": 0.6, "unenhanced_sommerfeld_coefficient_mJ_per_K2_per_mol_of_atoms": 1.42, "density_g_per_cm3": 8.43, "volume_Å3_per_atom": 11.39, "magnetic_order": "ferromagnetic", "kind_of_order_is_decided_in_this_method": true, "net_moment_μB_per_formula_unit": 20.31, "dimensions_of_bonding": 3, "is_polar": false, "nearest_neighbours_Å": {"Fe–Fe": 2.48, "Fe–Ni": 2.49, "Ni–Ni": 2.49, "Ni–Zn": 2.51}, "neighbours": {"Fe1": "6 Ni (2 at 2.49, 2 at 2.50 and 2 at 2.58 Å), 4 Fe at 2.52 Å and 2 Zn at 2.58 Å [cuboctahedron]", "Fe2": "4 Fe (2 at 2.48 and 2 at 2.52 Å), 7 Ni at 2.49 to 2.57 Å and 1 Zn at 2.57 Å [cuboctahedron]", "Ni1": "8 Fe (4 at 2.50 and 4 at 2.52 Å) and 4 Ni at 2.51 Å [cuboctahedron]", "Ni2": "8 Fe (4 at 2.49 and 4 at 2.51 Å) and 4 Ni at 2.51 Å [cuboctahedron]", "Ni3": "2 Ni at 2.49 Å, 2 Zn at 2.51 Å and 8 Fe (2 at 2.54, 4 at 2.57 and 2 at 2.58 Å) [cuboctahedron]", "Zn": "4 Ni at 2.51 Å and 8 Fe (4 at 2.57 and 4 at 2.58 Å) [cuboctahedron]"}, "shortest_distances_of_other_pairs_Å": {"Zn–Zn": 3.55}, "lowest_mixture_of_other_formulas": [{"formula": "FeNi", "space_group": "P4/mmm", "share_of_atoms": 0.619, "formation_energy_eV_per_atom": -0.105, "structure_is_from": "the Materials Project"}, {"formula": "Fe8Ni", "space_group": "I4/mmm", "share_of_atoms": 0.214, "formation_energy_eV_per_atom": -0.044, "structure_is_from": "Alexandria"}, {"formula": "NiZn", "space_group": "P4/mmm", "share_of_atoms": 0.167, "formation_energy_eV_per_atom": -0.254, "structure_is_from": "the Materials Project"}], "energy_above_that_mixture_meV_per_atom": 35}, "structure": {"cell": {"a": 3.555, "b": 10.603, "c": 7.25}, "sites": [["Fe", "4k", 0, 0, 0.2422], ["Fe", "8n", 0, 0.3315, 0.2445], ["Ni", "2b", 0.5, 0, 0], ["Ni", "4i", 0, 0.1665, 0], ["Ni", "4j", 0, 0.1678, 0.5], ["Zn", "2c", 0.5, 0, 0.5]], "relaxed_in": "r²SCAN", "before_relaxation": {"source": "a calculated one from the Alexandria database", "space_group": "Cmmm", "cell": {"a": 3.551, "b": 10.712, "c": 7.271}, "sites": [["Fe", "4k", 0, 0, 0.2437], ["Fe", "8n", 0, 0.3316, 0.2457], ["Ni", "2b", 0.5, 0, 0], ["Ni", "4i", 0, 0.1668, 0], ["Ni", "4j", 0, 0.1695, 0.5], ["Zn", "2c", 0.5, 0, 0.5]]}}, "run_times": {"relaxation_and_ground_state": ["The learned potential PET-OMat, first guess at the structure, which DFT may not use (12 atoms): 7 s on 4 vCPUs (Intel Xeon).", "r²SCAN single point, 2 runs (12 atoms): 19 s (324 k-points, light settings) and 24 s (80 k-points, spin-polarised) on 4 vCPUs (Intel Xeon).", "r²SCAN single point, 29 runs (spin-polarised): from 7 s (12 atoms, 324 k-points, light settings) to 84 s (24 atoms, 200 k-points, light settings) on 16 vCPUs, summing to 17 min.", "r²SCAN relaxation, 4 runs (spin-polarised): from 31 s (12 atoms, 288 k-points, 5 steps) to 85 s (24 atoms, 144 k-points, 7 steps) on 16 vCPUs (Intel Xeon), summing to 4.0 min.", "r²SCAN single point, 2 runs (24 atoms, spin-polarised, light settings): 78 s (192 k-points) and 6.4 min (162 k-points) on 16 vCPUs (Intel Xeon).", "r²SCAN single point with band energies (12 atoms, 750 k-points, bands at 275 k-points, spin-polarised): 62 s on 16 vCPUs (Intel Xeon).", "Together these used 8.1 vCPU-hours."]}}